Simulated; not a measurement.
{"formula": "Cu2CrSe4", "space_group": "P-42m", "property": "dielectric response", "method": {"name": "r²SCAN perturbation theory for the field, and r²SCAN+rVV10 finite displacements for the vibrations, at 0 K", "program": "dft", "known_error": "In our tests against measurements, in r²SCAN, electronic permittivities over 5, in transition metals' compounds, were typically 16% too high (12 crystals), and static ones under 20 in those compounds were 13% off (10, mostly measured at room temperature)."}, "notes": ["Our six compounds of Cu had electronic permittivities 15 to 38% too high.", "The indices and the reflectance, at normal incidence, hold well below the gap and above the vibrations, and the polarisability is by Clausius and Mossotti's relation. A single permittivity is a mean over directions, and the single index and the reflectance follow from the mean electronic permittivity. The principal indices are listed lowest first, and the birefringence is their spread.", "Tensors have x along a and y in the plane of a and b, and a Born tensor is that of the atom at its site's listed position, with a row for each direction of the field.", "The listed frequencies are harmonic, at Γ and transverse, with each degenerate set given once. Stability away from Γ wasn't calculated.", "The static permittivity is for a cell that keeps its shape, so it leaves out any part from a piezoelectric strain.", "The remaining notes are on the crystal's structure and ground state.", "r²SCAN+rVV10 puts Cu's and Ag's filled d levels too high, so such a compound's gap is typically 0.6 to 1.1 eV too narrow, and can close."], "caution": "Some of these results are doubtful; see the notes after them.", "values": {"static_permittivity": 10.3, "electronic_permittivity": 9.44, "ionic_permittivity": 0.82, "refractive_index": 3.07, "principal_refractive_indices": [2.817, 3.192, 3.192], "birefringence": 0.375, "reflectance_below_the_gap": 0.259, "electronic_polarisability_Å3_per_formula_unit": 27.5, "static_permittivity_tensor": [[11.0, 0, 0], [0, 11.0, 0], [0, 0, 8.87]], "electronic_permittivity_tensor": [[10.2, 0, 0], [0, 10.2, 0], [0, 0, 7.93]], "born_charges_e": [{"site": "Cu", "mean": 0.01, "tensor": [[-0.29, 0, 0], [0, 0.14, 0], [0, 0, 0.18]]}, {"site": "Cr", "mean": 1.02, "tensor": [[1.19, 0, 0], [0, 1.19, 0], [0, 0, 0.67]]}, {"site": "Se", "mean": -0.26, "tensor": [[-0.26, -0.71, -1.13], [-0.71, -0.26, -1.13], [-0.73, -0.73, -0.26]]}], "infrared_active_frequencies_cm-1": [74, 111, 156, 191, 203, 225, 374, 378], "permittivity_that_each_adds": [0.07, 0.28, 0.23, 0.07, 0.0, 0.03, 0.03, 0.11], "other_optical_frequencies_cm-1": [77, 148, 203, 222, 250], "highest_polar_longitudinal_frequency_cm-1": 381}, "structure": {"cell": {"a": 5.37, "c": 5.41}, "sites": [["Cu", "2e", 0.5, 0, 0], ["Cr", "1a", 0, 0, 0], ["Se", "4n", 0.2342, 0.2342, 0.258]], "relaxed_in": "r²SCAN+rVV10", "starting_structure": "a calculated one, made by putting other elements into a structure from the Materials Project or the Crystallography Open Database and relaxing it with the learned potential PET-OMat"}, "ground_state": {"method": "r²SCAN+rVV10", "program": "dft", "energy_above_hull_meV_per_atom": 152, "magnetic_order": "none"}, "notes_on_the_results": {"notes": ["The least direct gap is only 0.30 eV in r²SCAN+rVV10, whose gaps are usually too narrow, so the electronic permittivity and the figures that grow with it may be too large. In our tests r²SCAN's ε∞ was 7% above measurement in GaAs, but 29% in Cu₂O, whose band edge has d states.", "Of the 0.82 that the ions add to the mean permittivity, 0.28 comes from the vibration at 111 cm⁻¹ (kinetic energy 85% Se and 13% Cr), 0.23 from that at 156 cm⁻¹ (60% Se and 38% Cu) and 0.11 from that at 378 cm⁻¹ (75% Cr and 21% Se). The polar vibrations' mean frequency, weighted by what each adds and taken over inverse squares, is 130 cm⁻¹.", "The lowest optical vibration's kinetic energy is 70% Se and 30% Cu, and the highest one's 75% Cr and 21% Se.", "With so narrow a gap the electronic permittivity can be far off.", "The remaining notes are on the crystal's structure and ground state.", "Another structure of this formula, one built by analogy with a form of Cu₂WSe₄, in space group I-42m, lies 8 meV per atom below the crystal."]}, "run_times": {"this_property": ["r²SCAN+rVV10 finite-difference Γ-point phonons with their ground state (7 atoms, 250 k-points): 2.1 min on 16 vCPUs (Intel Xeon).", "r²SCAN DFPT permittivity and Born charges with their ground state (7 atoms, 250 k-points, 686-point k-mesh for the density and further k-points of its own for the field's response): 1.8 min on 4 vCPUs (Intel Xeon 6975P-C).", "Together these used 42 vCPU-minutes."]}}